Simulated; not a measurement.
{"formula": "YGa4", "space_group": "P2_1/m", "property": "optical response and colour of a metal", "method": {"name": "r²SCAN", "program": "dft", "known_error": "In our tests on 21 metals, its reflectance near 633 nm missed the measured one by 4 percentage points in the median, but by 19 to 28 in copper, TiN and AuAl₂, and in an earlier test by 38 in VN."}, "notes": ["The spectrum is that of independent particles, without local fields or spin–orbit coupling. The free electrons' damping isn't calculated, but taken as 0.1 eV. The transitions between bands are smeared by 0.1 eV, and their lifetimes, which would smooth peaks and dips, are left out.", "A reflectance is a flat surface's at normal incidence, and the colour is that of its mirror reflection in daylight. They and ε are means over polarisations. The film is free-standing and has that mean ε, and the sunlight is AM1.5G. The sphere is far smaller than the wavelength, and a value for a range is a mean over photon energy.", "The lowest plasmon is taken as the first energy at which ε₁ rises through zero with an ε₂ under 2, or under 5 if that zero is sharp. The strongest peak of energy loss can lie far higher. Over 8 eV ε₁ often grazes zero, so the plasmon can be many eV wide, and another zero could have counted. Its energy hasn't been tested against measurement."], "caution": "The crystal's structure or ground state is in some doubt; see the notes after the results.", "values": {"unscreened_plasma_energy_of_free_electrons_eV": 4.3, "least_unscreened_plasma_energy_over_polarisations_eV": 2.59, "polarisation_of_plasmon_and_onset": "in the direction in which the crystal conducts best", "lowest_plasmon_eV": 14.17, "interband_onset_eV": null, "reflectance_percent": {"450 nm": 62, "550 nm": 59, "633 nm": 59, "650 nm": 59}, "permittivity_at_633_nm": {"ε1": 5.5, "ε2": 29}, "interband_ε2": {"0.5 eV": 32, "0.75 eV": 23, "1 eV": 24, "1.25 eV": 33, "1.5 eV": 34, "2 eV": 29, "3 eV": 21, "5 eV": 8.1}, "colour_CIELAB": {"L*": 81, "a*": 1, "b*": -2, "C*": 2}, "sunlight_absorbed_by_an_opaque_piece_percent": 40, "daylight_through_a_10_nm_film_percent": 14, "width_of_hyperbolic_range_eV": 0.0, "absorption_of_a_small_sphere_in_water_um2_per_um3": {"400 to 700 nm": 9.7, "700 to 1350 nm": 3.4}, "mean_interband_ε2_from_800_to_2500_nm": 28}, "structure": {"cell": {"a": 4.177, "b": 4.181, "c": 11.421, "beta": 100.54}, "sites": [["Y", "2e", 0.0776, 0.25, 0.1615], ["Ga", "2e", 0.3662, 0.25, 0.7364], ["Ga", "2e", 0.5059, 0.25, 0.949], ["Ga", "2e", 0.7443, 0.25, 0.3909], ["Ga", "2e", 0.7896, 0.25, 0.607]], "relaxed_in": "r²SCAN", "starting_structure": "a guess, made by putting other elements into another crystal's structure, and relaxing or resizing it with learned potentials"}, "ground_state": {"method": "r²SCAN", "program": "dft", "energy_above_hull_meV_per_atom": 2, "magnetic_order": "none"}, "notes_on_the_results": {"notes": ["The free electrons' plasma energy is 4.30 eV (5.1 along b, 4.7 along a and 2.6 perpendicular to the ab plane). The plasmon is given for light polarised in the direction in which the crystal conducts best. That polarisation's ε₁ first rises through zero at 0.87 eV, but with an ε₂ of 30 that is too damped to count as a plasmon. The lowest zero that is sharp, or has little loss, is the plasmon at 14.17 eV.", "Up to 8 eV, the mean ε₂ of the transitions between bands has a local peak of 36 at 1.4 eV. For light polarised in the direction in which the crystal conducts best, the ε₂ of the transitions between bands is already over 1 at 0.3 eV, the lowest energy that is looked at, so no onset is given. A clear window, in which it stays under 1 just above the plasmon, is looked for only where the plasmon lies under 5 eV.", "At 633 nm, by axis, ε is −4.4 + 27i along a, −1.1 + 27i along b and 22 + 32i perpendicular to the ab plane. Depending on the polarisation, the reflectance runs from 57 to 62%, a contrast of 5 points.", "The absorption of a small sphere of it in water has no strong, clear peak between 0.5 and 5 eV, but rises to 55 μm² per μm³ by 5 eV. The sphere's plasmon needs ε₁ near −3.5 and a small ε₂.", "From 1.68 eV to 2.61 eV, ε₁ is negative for one polarisation and positive for another, and that is the widest of several such stretches. But to count as hyperbolic it has to be larger in size than ε₂ in both, and no such range is 0.05 eV wide. Within that stretch it comes nearest at 1.88 eV, where ε is −5.1 + 30i along a and 22 + 29i perpendicular to the ab plane.", "The remaining notes are on the crystal's structure and ground state.", "Learned potentials relaxed some other structures of this formula and put them higher, and DFT didn't calculate them, so one may still be lower."]}, "run_times": {"this_property": ["r²SCAN single point with independent-particle optics (10 atoms, 324 k-points, 162-point k-mesh for the optics, 131 bands, k·p interpolation between the k-points): 63 s on 16 vCPUs (Intel Xeon)."]}}